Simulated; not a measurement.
{"material": "InBi on β-Ga₂O₃(-201)", "family": "contacts to zinc oxide and gallium oxide", "design": {"semiconductor": "beta-Ga2O3", "face": "(-201)", "contact": "InBi"}, "name": "InBi on β-Ga₂O₃(-201)", "semiconductor": "beta-Ga2O3", "semiconductor_face": "(-201)", "contact": "InBi", "contact_structure": "relaxed from COD 9008957", "contact_space_group": "P4/nmm", "spin": "none, so any magnetic order is left out", "terminating_element": null, "segregated_element": null, "method": "Periodic cells of alternating semiconductor and contact, each with two interfaces and its own orientation of the contact, which takes the strain. The learned potential PET-MAD chose each cell's endings and arrangement. The DFT code then relaxed all but the semiconductor's middle in r²SCAN (PAW, 480 eV). That build's own runs of the bulk crystals set its energies and levels against tables of the crystals' lattices, energies of formation and HSE06 band edges. Those tables and the comparison with measurements were made beforehand, with older builds of the DFT code. The potential searched cell 1 twice, on slabs with 6 and with 12 Å of the contact, and the first structure was kept unless the second was over 0.02 J/m² lower by that potential. A barrier joins r²SCAN's Fermi level to the bulk's HSE06 band edges through the electrostatic potential in that middle. It and the interface energy are means of the cell's two interfaces. The interface energy is against the bulk semiconductor and the strained contact, whose strain energy is the learned potential's, at the chemical potentials given, which are in the middle of any range that is left free, and against the pure element for any added atoms. That with no reservoir has each cell at the potentials that favour it least, of those that the two crystals allow. A relaxation has settled once its forces are under 0.12 eV/Å and the next step promises under 0.03 eV, or once they are under 0.35 eV/Å and two steps have gained under 0.03 eV.", "check_against_measurements": {"summary": "This method failed its comparison with measurements on such contacts. Against published electron barriers of 28 contacts on ZnO and β-Ga₂O₃, it was 0.57 eV off (root mean square), and 0.28 eV too low on average. The difference between two contacts was 0.75 eV off, which is worse than the 0.25 eV of predicting none, as it makes barriers vary with the metal far more than measured ones do. Compounds and interface energies are unchecked. That comparison came before the search was made to favour stoichiometric faces, and a rerun of most of its cases was still worse than predicting none. The calculated gaps of ZnO and β-Ga₂O₃ are only 2.50 and 4.19 eV, against a measured 3.35 (as quoted in Allen's thesis, University of Canterbury, 2008) and 4.88 (as quoted by Mock et al., Physical Review B 96, 245205, 2017), so hole barriers are probably too low. So these values are this method's, and aren't known to be a real contact's.", "properties": {}}, "notes": ["every interface is clean and at 0 K; the search lets the outer 3 to 4 Å of each crystal mix, which for a reactive metal can take up most or all of the contact, as that may be only 11 Å thick", "the search is short and can miss the lowest arrangement, and the barriers have no image lowering or band bending", "the k-mesh is shifted to leave out the zone's centre, so states at a band's very edge aren't sampled; a negative barrier means that the Fermi level lies in the band, and its size is rough", "in choosing the cells, any more or less O than a stoichiometric face has was priced at whichever end of the semiconductor's range of chemical potentials favours it least"], "caution": "Some of these results are doubtful; see the notes after them.", "electron_barrier_eV": 0.18, "hole_barrier_eV": 4.0, "hse06_band_gap_eV": 4.19, "interface_energy_J_per_m2": 0.86, "interface_energy_with_no_reservoir_J_per_m2": 0.87, "values_are": "means over the cells", "cells_without_a_result": 0, "barrier_standard_error_eV": null, "barrier_standard_error_is": null, "chemical_potentials_against_the_elements_eV": {"Ga": -2.61, "O": -1.74, "In": -0.03, "Bi": -0.03}, "cells": [{"contact_face": "(101)", "contact_strains_percent": [2.0, -6.3], "area_angstrom2": 67.2, "formula": "Bi12Ga60In13O90", "electron_barrier_eV": 0.14, "hole_barrier_eV": 4.04, "interface_energy_J_per_m2": 0.8, "rough_electron_barriers_at_the_semiconductors_upper_and_lower_faces_from_the_field_in_its_middle_eV": null, "k_mesh": [4, 4, 1], "largest_force_eV_per_angstrom": 0.037, "relaxation_settled": true, "thickest_mixed_layer_angstrom": 0.0, "contact_atoms": 25, "contact_atoms_over_3.6_angstrom_from_the_semiconductors": 17, "structure_from_the_learned_potential": {"lattice_angstrom": [[4.557, 7.369, 0.0], [-4.557, 7.369, 0.0], [0.16, -2.891, 36.263]], "species": ["In", "Bi", "Bi", "Bi", "Bi", "In", "In", "Ga", "Ga", "O", "O", "O", "O", "O", "O", "O", "O", "Ga", "O", "Ga", "Ga", "Ga", "Ga", "Ga", "Ga", "O", "O", "O", "O", "O", "O", "O", "O", "O", "Ga", "Ga", "Ga", "Ga", "Ga", "Ga", "O", "O", "O", "O", "O", "O", "O", "O", "O", "Ga", "Ga", "Ga", "Ga", "Ga", "Ga", "O", "O", "O", "O", "O", "O", "O", "O", "O", "Ga", "Ga", "Ga", "Ga", "Ga", "Ga", "O", "O", "O", "O", "O", "O", "O", "O", "O", "Ga", "Ga", "Ga", "Ga", "Ga", "Ga", "O", "O", "O", "O", "O", "O", "O", "O", "O", "Ga", "Ga", "Ga", "Ga", "Ga", "Ga", "O", "O", "O", "O", "O", "O", "O", "O", "O", "Ga", "Ga", "Ga", "Ga", "Ga", "Ga", "O", "O", "O", "O", "O", "O", "O", "O", "O", "Ga", "Ga", "Ga", "Ga", "Ga", "Ga", "O", "O", "O", "O", "O", "O", "O", "O", "O", "Ga", "Ga", "Ga", "Ga", "Ga", "Ga", "O", "O", "O", "O", "O", "O", "Ga", "O", "O", "O", "Ga", "Ga", "In", "In", "In", "In", "Bi", "Bi", "Bi", "Bi", "In", "In", "In", "In", "Bi", "Bi", "Bi", "Bi", "In", "In"], "cartesian_positions_angstrom": [[-0.576, 4.901, -15.958], [-0.804, 10.192, -14.97], [-0.291, 13.148, -14.918], [-0.399, 2.197, -14.938], [1.42, 6.923, -15.018], [1.665, 9.961, -13.456], [1.599, 2.843, -12.899], [-0.001, 13.646, -12.238], [1.501, 6.33, -12.344], [-3.096, 7.33, -11.797], [0.027, 7.316, -11.774], [3.029, 7.221, -11.725], [1.513, 4.63, -11.499], [1.568, 9.656, -11.349], [0.024, 12.056, -11.289], [-1.529, 4.724, -11.306], [0.066, 2.303, -11.287], [-1.542, 6.528, -11.294], [-1.604, 9.645, -11.25], [0.059, 8.74, -10.422], [3.058, 8.646, -10.388], [1.521, 11.334, -10.29], [-1.494, 11.355, -10.285], [-0.023, 3.945, -10.281], [-3.105, 8.723, -10.261], [-1.526, 7.683, -9.608], [1.517, 7.987, -9.368], [-0.018, 0.587, -9.314], [-1.528, 3.02, -9.274], [-0.006, 10.358, -9.27], [1.533, 3.057, -9.219], [0.016, 5.488, -9.129], [3.019, 5.491, -9.104], [-3.04, 5.474, -9.074], [1.521, 6.377, -8.491], [-0.014, 13.694, -8.476], [-1.509, 6.242, -8.394], [-1.521, 2.868, -7.406], [0.009, 10.254, -7.388], [1.516, 2.93, -7.35], [1.526, 11.137, -6.858], [-0.024, 3.788, -6.856], [-1.499, 11.15, -6.846], [1.511, 6.205, -6.643], [0.006, 13.568, -6.628], [-0.014, 8.567, -6.683], [-3.026, 8.591, -6.678], [-1.518, 6.201, -6.589], [3.038, 8.571, -6.663], [-1.523, 7.952, -5.589], [0.004, 0.572, -5.61], [1.516, 7.936, -5.607], [3.043, 5.244, -5.573], [0.001, 5.23, -5.551], [-3.046, 5.221, -5.552], [3.036, 6.978, -4.588], [0.003, 6.982, -4.585], [-3.039, 6.983, -4.588], [-1.522, 4.582, -4.556], [-0.003, 11.949, -4.563], [1.523, 4.573, -4.581], [-1.519, 9.443, -4.386], [0.001, 2.076, -4.398], [1.517, 9.443, -4.398], [-1.519, 2.919, -3.778], [0.0, 10.288, -3.778], [1.519, 2.919, -3.778], [3.038, 6.838, -2.711], [-0.0, 6.838, -2.711], [-3.038, 6.838, -2.711], [-1.519, 7.698, -2.136], [0.0, 0.329, -2.136], [1.519, 7.698, -2.136], [3.038, 5.181, -1.928], [-0.0, 5.181, -1.928], [-3.038, 5.181, -1.928], [-1.519, 2.778, -1.917], [0.0, 10.147, -1.917], [1.519, 2.778, -1.917], [-1.519, 4.521, -0.912], [-0.0, 11.89, -0.912], [1.519, 4.521, -0.912], [-1.519, 9.18, -0.887], [0.0, 1.811, -0.887], [1.519, 9.18, -0.887], [-1.519, 10.923, 0.118], [-0.0, 3.554, 0.118], [1.519, 10.923, 0.118], [3.038, 8.52, 0.129], [-0.0, 8.52, 0.129], [-3.038, 8.52, 0.129], [-1.519, 6.003, 0.337], [0.0, 13.372, 0.337], [1.519, 6.003, 0.337], [3.038, 6.863, 0.912], [-0.0, 6.863, 0.912], [-3.038, 6.863, 0.912], [-1.519, 10.782, 1.979], [-0.0, 3.413, 1.979], [1.519, 10.782, 1.979], [-1.519, 4.273, 2.554], [-0.0, 11.642, 2.554], [1.519, 4.273, 2.554], [-1.519, 9.124, 2.762], [-0.0, 1.755, 2.762], [1.519, 9.124, 2.762], [3.038, 6.722, 2.774], [0.0, 6.722, 2.774], [-3.038, 6.722, 2.774], [3.038, 8.465, 3.778], [-0.0, 8.465, 3.778], [-3.038, 8.465, 3.778], [-1.519, 5.754, 3.804], [-0.0, 13.123, 3.804], [1.519, 5.754, 3.804], [-1.508, 7.491, 4.836], [-0.007, 0.123, 4.834], [1.516, 7.496, 4.803], [3.029, 5.123, 4.878], [0.01, 5.13, 4.878], [-3.038, 5.117, 4.854], [-1.52, 2.565, 5.051], [0.008, 9.925, 5.053], [1.517, 2.569, 5.046], [-1.512, 10.8, 5.582], [-0.003, 3.444, 5.586], [1.52, 10.82, 5.601], [1.509, 7.417, 6.613], [-1.518, 7.326, 6.688], [0.004, 14.715, 6.689], [-3.028, 8.208, 7.257], [3.031, 8.212, 7.274], [-0.008, 8.207, 7.314], [1.513, 10.651, 7.453], [-1.516, 10.689, 7.454], [0.009, 3.342, 7.459], [0.007, 13.107, 7.58], [-1.517, 5.729, 7.587], [1.523, 6.002, 7.844], [3.054, 9.743, 8.445], [-0.017, 9.754, 8.466], [-3.06, 9.688, 8.475], [-3.041, 5.076, 8.585], [-1.437, 12.327, 8.608], [-0.08, 4.938, 8.67], [-0.02, 1.618, 9.45], [1.552, 4.038, 9.478], [-1.536, 9.037, 9.565], [-1.614, 4.01, 9.531], [0.067, 11.364, 9.569], [1.519, 8.973, 9.528], [1.524, 7.15, 9.505], [-0.046, 6.373, 9.998], [3.086, 6.364, 10.014], [-3.047, 6.47, 10.044], [-0.028, 0.092, 10.514], [-1.508, 7.406, 10.548], [1.652, 10.714, 11.208], [2.424, 3.314, 11.371], [-0.78, 7.898, 13.072], [4.135, 8.084, 13.092], [-0.202, 12.39, 13.629], [-0.334, 4.825, 13.714], [1.494, 9.438, 14.164], [-2.946, 9.462, 14.732], [-2.56, 6.416, 15.102], [1.942, 6.378, 14.864], [-0.428, 4.602, 16.761], [-0.257, 12.013, 16.655], [0.171, 9.008, 17.181], [-0.38, 1.585, 17.138], [-2.631, 6.137, 18.19], [1.931, 6.034, 17.924], [1.883, 10.613, 19.01], [2.143, 2.845, 18.269]]}, "structure_relaxed_in_r2scan": {"lattice_angstrom": [[4.557, 7.369, 0.0], [-4.557, 7.369, 0.0], [0.125, -2.939, 36.259]], "species": ["In", "Bi", "Bi", "Bi", "Bi", "In", "In", "Ga", "Ga", "O", "O", "O", "O", "O", "O", "O", "O", "Ga", "O", "Ga", "Ga", "Ga", "Ga", "Ga", "Ga", "O", "O", "O", "O", "O", "O", "O", "O", "O", "Ga", "Ga", "Ga", "Ga", "Ga", "Ga", "O", "O", "O", "O", "O", "O", "O", "O", "O", "Ga", "Ga", "Ga", "Ga", "Ga", "Ga", "O", "O", "O", "O", "O", "O", "O", "O", "O", "Ga", "Ga", "Ga", "Ga", "Ga", "Ga", "O", "O", "O", "O", "O", "O", "O", "O", "O", "Ga", "Ga", "Ga", "Ga", "Ga", "Ga", "O", "O", "O", "O", "O", "O", "O", "O", "O", "Ga", "Ga", "Ga", "Ga", "Ga", "Ga", "O", "O", "O", "O", "O", "O", "O", "O", "O", "Ga", "Ga", "Ga", "Ga", "Ga", "Ga", "O", "O", "O", "O", "O", "O", "O", "O", "O", "Ga", "Ga", "Ga", "Ga", "Ga", "Ga", "O", "O", "O", "O", "O", "O", "O", "O", "O", "Ga", "Ga", "Ga", "Ga", "Ga", "Ga", "O", "O", "O", "O", "O", "O", "Ga", "O", "O", "O", "Ga", "Ga", "In", "In", "In", "In", "Bi", "Bi", "Bi", "Bi", "In", "In", "In", "In", "Bi", "Bi", "Bi", "Bi", "In", "In"], "cartesian_positions_angstrom": [[-0.5, 4.895, -15.958], [-0.744, 10.182, -15.057], [-0.216, 13.162, -14.972], [-0.415, 2.197, -14.895], [1.471, 6.913, -15.015], [1.662, 9.961, -13.497], [1.678, 2.86, -12.994], [-0.013, 13.648, -12.293], [1.508, 6.319, -12.364], [-3.11, 7.332, -11.77], [0.038, 7.31, -11.742], [3.024, 7.192, -11.67], [1.512, 4.622, -11.462], [1.557, 9.666, -11.345], [0.018, 12.09, -11.249], [-1.532, 4.746, -11.276], [0.032, 2.289, -11.252], [-1.546, 6.548, -11.316], [-1.605, 9.648, -11.246], [0.057, 8.747, -10.432], [3.06, 8.651, -10.399], [1.514, 11.338, -10.302], [-1.503, 11.364, -10.306], [-0.02, 3.946, -10.309], [-3.12, 8.724, -10.286], [-1.532, 7.681, -9.596], [1.514, 7.999, -9.345], [-0.018, 0.597, -9.275], [-1.54, 3.037, -9.26], [-0.016, 10.36, -9.26], [1.534, 3.05, -9.209], [0.02, 5.465, -9.093], [3.013, 5.469, -9.061], [-3.046, 5.447, -9.029], [1.518, 6.379, -8.509], [-0.018, 13.69, -8.495], [-1.51, 6.236, -8.409], [-1.526, 2.877, -7.419], [0.004, 10.264, -7.404], [1.514, 2.934, -7.368], [1.521, 11.115, -6.812], [-0.025, 3.767, -6.815], [-1.504, 11.129, -6.804], [1.509, 6.208, -6.632], [0.003, 13.569, -6.618], [-0.016, 8.59, -6.648], [-3.027, 8.612, -6.638], [-1.519, 6.201, -6.585], [3.036, 8.596, -6.627], [-1.523, 7.955, -5.596], [0.002, 0.576, -5.62], [1.515, 7.942, -5.617], [3.042, 5.249, -5.581], [0.001, 5.235, -5.559], [-3.049, 5.226, -5.56], [3.035, 6.98, -4.577], [0.0, 6.983, -4.575], [-3.039, 6.984, -4.577], [-1.523, 4.586, -4.543], [-0.004, 11.954, -4.545], [1.522, 4.578, -4.564], [-1.519, 9.43, -4.354], [0.001, 2.062, -4.365], [1.517, 9.429, -4.365], [-1.519, 2.919, -3.778], [0.0, 10.288, -3.778], [1.519, 2.919, -3.778], [3.038, 6.838, -2.711], [0.0, 6.838, -2.711], [-3.038, 6.838, -2.711], [-1.519, 7.698, -2.136], [0.0, 0.329, -2.136], [1.519, 7.698, -2.136], [3.038, 5.181, -1.928], [0.0, 5.181, -1.928], [-3.038, 5.181, -1.928], [-1.519, 2.778, -1.917], [0.0, 10.147, -1.917], [1.519, 2.778, -1.917], [-1.519, 4.521, -0.912], [0.0, 11.89, -0.912], [1.519, 4.521, -0.912], [-1.519, 9.18, -0.887], [0.0, 1.811, -0.887], [1.519, 9.18, -0.887], [-1.519, 10.923, 0.118], [0.0, 3.554, 0.118], [1.519, 10.923, 0.118], [3.038, 8.52, 0.129], [0.0, 8.52, 0.129], [-3.038, 8.52, 0.129], [-1.519, 6.003, 0.337], [0.0, 13.372, 0.337], [1.519, 6.003, 0.337], [3.038, 6.863, 0.912], [0.0, 6.863, 0.912], [-3.038, 6.863, 0.912], [-1.519, 10.782, 1.979], [0.0, 3.413, 1.979], [1.519, 10.782, 1.979], [-1.519, 4.273, 2.554], [0.0, 11.642, 2.554], [1.519, 4.273, 2.554], [-1.519, 9.124, 2.762], [0.0, 1.755, 2.762], [1.519, 9.124, 2.762], [3.038, 6.722, 2.774], [0.0, 6.722, 2.774], [-3.038, 6.722, 2.774], [3.038, 8.465, 3.778], [0.0, 8.465, 3.778], [-3.038, 8.465, 3.778], [-1.519, 5.754, 3.804], [0.0, 13.123, 3.804], [1.519, 5.754, 3.804], [-1.509, 7.492, 4.82], [-0.006, 0.124, 4.818], [1.518, 7.497, 4.791], [3.029, 5.107, 4.842], [0.01, 5.112, 4.843], [-3.038, 5.1, 4.819], [-1.518, 2.586, 5.008], [0.004, 9.949, 5.011], [1.519, 2.588, 5.01], [-1.513, 10.798, 5.599], [-0.002, 3.437, 5.599], [1.52, 10.814, 5.606], [1.514, 7.428, 6.62], [-1.517, 7.344, 6.7], [0.005, 14.727, 6.7], [-3.03, 8.237, 7.217], [3.038, 8.245, 7.227], [-0.005, 8.24, 7.256], [1.52, 10.651, 7.436], [-1.519, 10.706, 7.451], [0.014, 3.35, 7.452], [0.003, 13.113, 7.554], [-1.515, 5.736, 7.562], [1.53, 6.019, 7.842], [3.058, 9.749, 8.453], [-0.017, 9.752, 8.48], [-3.045, 9.683, 8.505], [-3.039, 5.098, 8.584], [-1.422, 12.327, 8.642], [-0.081, 4.948, 8.674], [-0.019, 1.606, 9.428], [1.541, 4.044, 9.478], [-1.518, 9.012, 9.503], [-1.608, 4.021, 9.514], [0.095, 11.386, 9.53], [1.526, 8.97, 9.496], [1.527, 7.148, 9.526], [-0.052, 6.385, 9.98], [3.093, 6.371, 10.009], [-3.045, 6.496, 10.013], [-0.022, 0.104, 10.564], [-1.509, 7.436, 10.572], [1.635, 10.759, 11.23], [2.074, 3.439, 11.553], [-0.785, 7.806, 13.101], [4.053, 7.945, 13.15], [-0.184, 12.238, 13.693], [-0.287, 4.759, 13.689], [1.456, 9.408, 14.21], [-2.996, 9.43, 14.701], [-2.544, 6.361, 15.068], [1.983, 6.32, 14.87], [-0.433, 4.532, 16.765], [-0.255, 11.984, 16.766], [0.248, 8.946, 17.226], [-0.431, 1.499, 17.145], [-2.59, 6.234, 18.088], [1.914, 6.037, 17.909], [2.015, 10.69, 18.98], [2.149, 2.796, 18.16]]}}, {"contact_face": "(101)", "contact_strains_percent": [2.0, -6.3], "area_angstrom2": 67.2, "formula": "Bi15Ga60In17O90", "electron_barrier_eV": 0.23, "hole_barrier_eV": 3.96, "interface_energy_J_per_m2": 0.92, "rough_electron_barriers_at_the_semiconductors_upper_and_lower_faces_from_the_field_in_its_middle_eV": null, "k_mesh": [4, 4, 1], "largest_force_eV_per_angstrom": 0.062, "relaxation_settled": true, "thickest_mixed_layer_angstrom": 0.0, "contact_atoms": 32, "contact_atoms_over_3.6_angstrom_from_the_semiconductors": 23, "structure_from_the_learned_potential": {"lattice_angstrom": [[4.557, 7.369, 0.0], [-4.557, 7.369, 0.0], [1.188, 7.699, 40.347]], "species": ["Bi", "Bi", "In", "In", "In", "Bi", "Bi", "In", "In", "Ga", "Ga", "O", "O", "O", "O", "O", "O", "O", "O", "O", "Ga", "Ga", "Ga", "Ga", "Ga", "Ga", "Ga", "O", "O", "O", "O", "O", "O", "O", "O", "O", "Ga", "Ga", "Ga", "Ga", "Ga", "Ga", "O", "O", "O", "O", "O", "O", "O", "O", "O", "Ga", "Ga", "Ga", "Ga", "Ga", "Ga", "O", "O", "O", "O", "O", "O", "O", "O", "O", "Ga", "Ga", "Ga", "Ga", "Ga", "Ga", "O", "O", "O", "O", "O", "O", "O", "O", "O", "Ga", "Ga", "Ga", "Ga", "Ga", "Ga", "O", "O", "O", "O", "O", "O", "O", "O", "O", "Ga", "Ga", "Ga", "Ga", "Ga", "Ga", "O", "O", "O", "O", "O", "O", "O", "O", "O", "Ga", "Ga", "Ga", "Ga", "Ga", "Ga", "O", "O", "O", "O", "O", "O", "O", "O", "O", "Ga", "Ga", "Ga", "Ga", "Ga", "Ga", "O", "O", "O", "O", "O", "O", "O", "O", "O", "Ga", "Ga", "Ga", "Ga", "Ga", "Ga", "O", "O", "O", "O", "O", "O", "O", "O", "O", "Ga", "Ga", "Ga", "In", "In", "Bi", "Bi", "Bi", "In", "In", "In", "In", "Bi", "Bi", "In", "In", "Bi", "Bi", "Bi", "Bi", "In", "In", "In", "In", "Bi", "Bi"], "cartesian_positions_angstrom": [[-1.544, 11.692, -18.337], [-1.524, 4.238, -17.491], [-0.107, 8.457, -15.264], [2.993, 9.293, -14.962], [-3.014, 8.464, -15.272], [1.5, 5.913, -15.023], [0.03, 13.247, -15.015], [0.193, 10.294, -12.971], [1.328, 2.92, -12.97], [1.509, 6.336, -12.35], [0.01, 13.703, -12.347], [0.053, 7.34, -11.742], [-3.092, 7.34, -11.74], [3.039, 7.212, -11.714], [1.485, 4.637, -11.434], [0.03, 12.006, -11.431], [-1.52, 9.72, -11.396], [-1.522, 4.742, -11.286], [1.492, 9.681, -11.303], [0.027, 2.313, -11.302], [-1.519, 6.541, -11.306], [3.037, 8.658, -10.419], [-1.521, 11.356, -10.302], [0.085, 8.717, -10.307], [-0.027, 3.968, -10.268], [1.542, 11.335, -10.267], [-3.127, 8.715, -10.304], [-1.52, 7.739, -9.61], [1.549, 7.988, -9.32], [-0.034, 0.619, -9.318], [-1.52, 3.033, -9.274], [-0.036, 10.389, -9.256], [1.554, 3.02, -9.258], [3.037, 5.494, -9.133], [0.01, 5.512, -9.115], [-3.052, 5.512, -9.114], [1.537, 6.358, -8.482], [-0.019, 13.726, -8.48], [-1.52, 6.271, -8.401], [-1.519, 2.865, -7.403], [0.0, 10.274, -7.369], [1.519, 2.906, -7.37], [-0.011, 3.784, -6.879], [1.531, 11.152, -6.878], [-1.519, 11.16, -6.856], [0.003, 13.571, -6.639], [1.516, 6.201, -6.64], [-0.015, 8.575, -6.689], [-3.024, 8.576, -6.69], [-1.519, 6.203, -6.6], [3.038, 8.572, -6.66], [-1.52, 7.95, -5.588], [0.004, 0.57, -5.606], [1.514, 7.938, -5.606], [3.037, 5.244, -5.57], [0.004, 5.224, -5.558], [-3.045, 5.224, -5.558], [3.039, 6.979, -4.59], [0.001, 6.981, -4.592], [-3.041, 6.981, -4.592], [-1.52, 4.575, -4.574], [-0.002, 11.942, -4.579], [1.52, 4.573, -4.58], [-1.519, 9.448, -4.396], [0.002, 2.078, -4.405], [1.517, 9.447, -4.405], [-1.519, 2.919, -3.778], [0.0, 10.288, -3.778], [1.519, 2.919, -3.778], [3.038, 6.838, -2.711], [0.0, 6.838, -2.711], [-3.038, 6.838, -2.711], [-1.519, 7.698, -2.136], [0.0, 0.329, -2.136], [1.519, 7.698, -2.136], [3.038, 5.181, -1.928], [0.0, 5.181, -1.928], [-3.038, 5.181, -1.928], [-1.519, 2.778, -1.917], [0.0, 10.147, -1.917], [1.519, 2.778, -1.917], [-1.519, 4.521, -0.912], [0.0, 11.89, -0.912], [1.519, 4.521, -0.912], [-1.519, 9.18, -0.887], [0.0, 1.811, -0.887], [1.519, 9.18, -0.887], [-1.519, 10.923, 0.118], [0.0, 3.554, 0.118], [1.519, 10.923, 0.118], [3.038, 8.52, 0.129], [0.0, 8.52, 0.129], [-3.038, 8.52, 0.129], [-1.519, 6.003, 0.337], [0.0, 13.372, 0.337], [1.519, 6.003, 0.337], [3.038, 6.863, 0.912], [0.0, 6.863, 0.912], [-3.038, 6.863, 0.912], [-1.519, 10.782, 1.979], [0.0, 3.413, 1.979], [1.519, 10.782, 1.979], [-1.519, 4.273, 2.554], [0.0, 11.642, 2.554], [1.519, 4.273, 2.554], [-1.519, 9.124, 2.762], [0.0, 1.755, 2.762], [1.519, 9.124, 2.762], [3.038, 6.722, 2.774], [0.0, 6.722, 2.774], [-3.038, 6.722, 2.774], [3.038, 8.465, 3.778], [0.0, 8.465, 3.778], [-3.038, 8.465, 3.778], [-1.519, 5.754, 3.804], [0.0, 13.123, 3.804], [1.519, 5.754, 3.804], [-1.522, 7.5, 4.822], [0.004, 0.13, 4.824], [1.52, 7.494, 4.829], [3.037, 5.113, 4.853], [0.002, 5.113, 4.854], [-3.038, 5.109, 4.839], [-1.521, 2.56, 5.063], [0.004, 9.929, 5.063], [1.521, 2.554, 5.048], [-1.52, 10.806, 5.582], [0.005, 3.434, 5.58], [1.52, 10.819, 5.601], [-4.541, 7.362, 6.668], [-1.537, 7.371, 6.665], [1.522, 7.364, 6.674], [3.051, 8.194, 7.296], [-0.009, 8.19, 7.294], [-3.04, 8.218, 7.324], [-1.55, 10.67, 7.456], [0.038, 3.306, 7.456], [0.045, 13.087, 7.476], [1.519, 10.648, 7.471], [-1.573, 5.724, 7.465], [1.522, 5.724, 7.54], [-0.059, 5.064, 8.41], [3.09, 5.053, 8.438], [-3.035, 9.752, 8.468], [0.036, 9.706, 8.476], [3.003, 9.707, 8.479], [-3.042, 5.017, 8.574], [-1.463, 4.055, 9.44], [-0.053, 11.417, 9.455], [1.519, 8.973, 9.535], [-1.499, 9.072, 9.594], [-0.015, 1.721, 9.601], [1.536, 3.972, 9.679], [-0.034, 6.42, 9.82], [3.081, 6.434, 9.827], [-3.037, 6.468, 9.899], [1.518, 7.31, 10.33], [-1.507, 7.367, 10.434], [0.0, 14.75, 10.427], [-1.322, 10.822, 11.123], [-0.184, 3.518, 11.109], [-1.339, 8.118, 13.054], [-0.166, 0.807, 13.065], [1.59, 6.806, 13.024], [0.019, 12.364, 13.246], [-1.565, 4.976, 13.256], [-0.013, 6.746, 15.764], [4.308, 6.982, 16.052], [-0.36, 11.017, 15.984], [-0.519, 3.545, 15.757], [-2.315, 8.074, 17.334], [1.972, 8.555, 17.307], [1.994, 12.124, 17.772], [1.84, 4.773, 17.678], [-0.214, 8.394, 19.47], [4.249, 7.609, 19.429], [-0.484, 11.395, 19.831], [-0.253, 3.235, 19.384], [1.859, 6.908, 21.298], [2.151, 14.351, 21.209], [-2.617, 9.904, 22.456], [1.938, 9.899, 22.435]]}, "structure_relaxed_in_r2scan": {"lattice_angstrom": [[4.557, 7.369, 0.0], [-4.557, 7.369, 0.0], [1.044, 7.576, 40.458]], "species": ["Bi", "Bi", "In", "In", "In", "Bi", "Bi", "In", "In", "Ga", "Ga", "O", "O", "O", "O", "O", "O", "O", "O", "O", "Ga", "Ga", "Ga", "Ga", "Ga", "Ga", "Ga", "O", "O", "O", "O", "O", "O", "O", "O", "O", "Ga", "Ga", "Ga", "Ga", "Ga", "Ga", "O", "O", "O", "O", "O", "O", "O", "O", "O", "Ga", "Ga", "Ga", "Ga", "Ga", "Ga", "O", "O", "O", "O", "O", "O", "O", "O", "O", "Ga", "Ga", "Ga", "Ga", "Ga", "Ga", "O", "O", "O", "O", "O", "O", "O", "O", "O", "Ga", "Ga", "Ga", "Ga", "Ga", "Ga", "O", "O", "O", "O", "O", "O", "O", "O", "O", "Ga", "Ga", "Ga", "Ga", "Ga", "Ga", "O", "O", "O", "O", "O", "O", "O", "O", "O", "Ga", "Ga", "Ga", "Ga", "Ga", "Ga", "O", "O", "O", "O", "O", "O", "O", "O", "O", "Ga", "Ga", "Ga", "Ga", "Ga", "Ga", "O", "O", "O", "O", "O", "O", "O", "O", "O", "Ga", "Ga", "Ga", "Ga", "Ga", "Ga", "O", "O", "O", "O", "O", "O", "O", "O", "O", "Ga", "Ga", "Ga", "In", "In", "Bi", "Bi", "Bi", "In", "In", "In", "In", "Bi", "Bi", "In", "In", "Bi", "Bi", "Bi", "Bi", "In", "In", "In", "In", "Bi", "Bi"], "cartesian_positions_angstrom": [[-1.516, 11.822, -18.403], [-1.541, 4.125, -17.537], [-0.045, 8.263, -15.316], [2.983, 9.478, -15.042], [-3.01, 8.333, -15.361], [1.523, 5.619, -14.946], [0.031, 13.034, -14.944], [0.19, 10.288, -13.104], [1.317, 2.888, -13.089], [1.518, 6.322, -12.351], [-0.007, 13.7, -12.345], [0.062, 7.338, -11.738], [-3.108, 7.342, -11.73], [3.031, 7.216, -11.691], [1.493, 4.659, -11.356], [0.014, 12.036, -11.353], [-1.527, 9.685, -11.307], [-1.524, 4.773, -11.258], [1.482, 9.703, -11.314], [0.024, 2.33, -11.308], [-1.523, 6.57, -11.332], [3.032, 8.68, -10.446], [-1.524, 11.37, -10.306], [0.068, 8.743, -10.339], [-0.017, 3.982, -10.29], [1.526, 11.351, -10.291], [-3.115, 8.741, -10.327], [-1.522, 7.714, -9.594], [1.535, 8.004, -9.321], [-0.028, 0.634, -9.317], [-1.524, 3.047, -9.273], [-0.031, 10.394, -9.23], [1.541, 3.025, -9.227], [3.033, 5.486, -9.076], [0.014, 5.483, -9.059], [-3.059, 5.483, -9.058], [1.53, 6.374, -8.501], [-0.02, 13.74, -8.5], [-1.523, 6.259, -8.41], [-1.521, 2.874, -7.426], [0.0, 10.287, -7.38], [1.515, 2.919, -7.377], [-0.018, 3.762, -6.826], [1.533, 11.13, -6.826], [-1.52, 11.14, -6.807], [0.003, 13.579, -6.628], [1.512, 6.211, -6.628], [-0.016, 8.601, -6.647], [-3.025, 8.601, -6.647], [-1.521, 6.205, -6.588], [3.037, 8.596, -6.632], [-1.52, 7.954, -5.592], [0.002, 0.576, -5.616], [1.514, 7.945, -5.616], [3.037, 5.253, -5.579], [0.003, 5.232, -5.563], [-3.044, 5.231, -5.563], [3.037, 6.981, -4.579], [0.0, 6.984, -4.579], [-3.04, 6.984, -4.579], [-1.52, 4.583, -4.552], [-0.003, 11.948, -4.563], [1.52, 4.579, -4.564], [-1.519, 9.434, -4.362], [0.002, 2.065, -4.373], [1.517, 9.433, -4.373], [-1.519, 2.919, -3.778], [0.0, 10.288, -3.778], [1.519, 2.919, -3.778], [3.038, 6.838, -2.711], [0.0, 6.838, -2.711], [-3.038, 6.838, -2.711], [-1.519, 7.698, -2.136], [0.0, 0.329, -2.136], [1.519, 7.698, -2.136], [3.038, 5.181, -1.928], [0.0, 5.181, -1.928], [-3.038, 5.181, -1.928], [-1.519, 2.778, -1.917], [0.0, 10.147, -1.917], [1.519, 2.778, -1.917], [-1.519, 4.521, -0.912], [0.0, 11.89, -0.912], [1.519, 4.521, -0.912], [-1.519, 9.18, -0.887], [0.0, 1.811, -0.887], [1.519, 9.18, -0.887], [-1.519, 10.923, 0.118], [0.0, 3.554, 0.118], [1.519, 10.923, 0.118], [3.038, 8.52, 0.129], [0.0, 8.52, 0.129], [-3.038, 8.52, 0.129], [-1.519, 6.003, 0.337], [0.0, 13.372, 0.337], [1.519, 6.003, 0.337], [3.038, 6.863, 0.912], [0.0, 6.863, 0.912], [-3.038, 6.863, 0.912], [-1.519, 10.782, 1.979], [0.0, 3.413, 1.979], [1.519, 10.782, 1.979], [-1.519, 4.273, 2.554], [0.0, 11.642, 2.554], [1.519, 4.273, 2.554], [-1.519, 9.124, 2.762], [0.0, 1.755, 2.762], [1.519, 9.124, 2.762], [3.038, 6.722, 2.774], [0.0, 6.722, 2.774], [-3.038, 6.722, 2.774], [3.038, 8.465, 3.778], [0.0, 8.465, 3.778], [-3.038, 8.465, 3.778], [-1.519, 5.754, 3.804], [0.0, 13.123, 3.804], [1.519, 5.754, 3.804], [-1.522, 7.501, 4.806], [0.005, 0.131, 4.809], [1.52, 7.497, 4.814], [3.038, 5.092, 4.81], [0.001, 5.092, 4.81], [-3.038, 5.09, 4.802], [-1.522, 2.578, 5.02], [0.006, 9.947, 5.02], [1.522, 2.57, 5.007], [-1.519, 10.799, 5.587], [0.005, 3.428, 5.584], [1.521, 10.814, 5.609], [-4.54, 7.362, 6.676], [-1.533, 7.368, 6.671], [1.524, 7.376, 6.683], [3.056, 8.218, 7.256], [-0.011, 8.214, 7.255], [-3.036, 8.232, 7.285], [-1.543, 10.663, 7.436], [0.039, 3.302, 7.433], [0.04, 13.073, 7.433], [1.523, 10.642, 7.457], [-1.564, 5.707, 7.42], [1.525, 5.714, 7.469], [-0.043, 5.062, 8.392], [3.079, 5.054, 8.421], [-3.03, 9.746, 8.475], [0.041, 9.7, 8.491], [3.007, 9.702, 8.496], [-3.038, 5.021, 8.561], [-1.465, 4.064, 9.422], [-0.039, 11.425, 9.434], [1.523, 8.951, 9.504], [-1.498, 9.083, 9.578], [-0.004, 1.726, 9.572], [1.544, 4.011, 9.605], [-0.029, 6.442, 9.753], [3.079, 6.45, 9.766], [-3.036, 6.499, 9.819], [1.52, 7.295, 10.376], [-1.503, 7.361, 10.432], [-0.003, 14.746, 10.434], [-1.291, 10.896, 11.14], [-0.172, 3.578, 11.118], [-1.363, 7.99, 13.062], [-0.165, 0.67, 13.068], [1.559, 6.82, 13.064], [0.035, 12.344, 13.377], [-1.555, 4.945, 13.343], [-0.043, 6.819, 15.887], [4.238, 6.985, 16.235], [-0.458, 10.954, 16.085], [-0.379, 3.536, 15.754], [-2.359, 8.265, 17.448], [1.938, 8.739, 17.292], [2.058, 12.088, 17.661], [1.775, 4.828, 17.762], [-0.135, 8.374, 19.538], [4.264, 7.565, 19.507], [-0.443, 11.408, 19.814], [-0.28, 3.215, 19.454], [1.887, 6.848, 21.368], [2.239, 14.401, 21.179], [-2.794, 9.752, 22.52], [1.899, 9.83, 22.471]]}}], "notes_on_the_results": {"why_null": "Values of barrier_standard_error_eV, barrier_standard_error_is and rough_electron_barriers_at_the_semiconductors_upper_and_lower_faces_from_the_field_in_its_middle_eV that aren't known to be sound are left out.", "notes": ["in cell 2 part of the thin contact has sheared or left its crystal's sites, and the interface energy includes what that gained", "at electron barriers under 0.31 eV the Fermi level is inside r²SCAN's own conduction band, whose electrons may hold the barrier up", "the valence edge is the highest level on the k-mesh, without spin–orbit coupling, so the gap and the hole barrier may be a little over this method's converged values"]}, "run_times": ["structure search with the learned potential PET-MAD, 2 runs (178 to 182 atoms): 721 to 994 s each on 16 vCPUs (AMD EPYC).", "r²SCAN relaxation (182 atoms): 206 s on 16 vCPUs (Intel Xeon).", "r²SCAN single point (182 atoms): 917 s on 16 vCPUs (AMD EPYC).", "structure search with the learned potential PET-MAD (175 atoms): 705 s on 16 vCPUs (Intel Xeon).", "r²SCAN relaxation of a contact's cell (175 atoms): 280 s on 16 vCPUs (Intel Xeon).", "r²SCAN single point of a contact's cell (175 atoms): 96 s on 32 vCPUs (AMD EPYC).", "r²SCAN single point of the bulk semiconductor in the DFT code (10 atoms): 6 s on 16 vCPUs (AMD EPYC).", "r²SCAN single points of the bulk references in the DFT code, 6 runs (1 to 10 atoms): 4 to 8 s each on 8 vCPUs (AMD EPYC, Intel Xeon)."]}